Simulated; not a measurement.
{"material": "AgMg(110) on YF₃(111) (β-YF₃ structure)", "family": "metal films on oxides and halides", "design": {"metal": "AgMg(110)", "substrate": "YF3(111)"}, "interface": "AgMg(110) on YF₃(111) (β-YF₃ structure)", "metal_structure": "caesium chloride", "model": "A clean film on a clean face, at 0 K. It is strained to a common cell with at least six of its atoms to a layer, and never to a smaller one or a multiple of that, even where the two lattices match, so it usually meets the face at many different sites. The work of adhesion is the work to part them, or twice the metal's surface energy if that is less. The contact angle follows from it by the Young–Dupré equation.", "method": "r²SCAN+rVV10 with PAW at 450 eV, in the DFT code. The learned potential PET-MAD searched for the face's reconstruction and the film's placing, and DFT relaxed the lowest that it found, with the ceramic's lower half held and the film's outer layers rigid. There is no dipole correction. Each material's crystal and surface energy, and an insulator's band edges, were calculated once beforehand, and aren't among this design's timed runs.", "check_against_measurements": {"summary": "The work of adhesion was compared with published wetting, mostly read at second hand (Harding 1970, Ogino 1973, Li 1992, Gladkikh 2015, and others). Nearly all is of liquid drops, whose works were divided by 0.78, the median ratio of the liquids' measured tensions to the calculated surface energies. On 46 pairs, changes were 0.73 J/m² off, against 0.84 for predicting none, but changes of substrate alone were no better than predicting none, and Fe, Co and Ni on silica came out about 1 J/m² too low. So the least change is supported only for a change of metal. A single contact angle, fitted to all pairs, does better, at 0.60. Pairs that reacted in the laboratory were left out, though some are allowed here, such as Ti on MgO. The angle was not scored, and the height and the barrier are unchecked. Three pairs that were found later, on Y₂O₃ and BaTiO₃, were missed by 0.4 to 0.6 J/m², and leave those figures nearly as they are. Only 16 of the listed crystals were compared, so the rest are unchecked, as are films of Sb, Bi and compounds.", "properties": {"work of adhesion": {"bar": "missed, with an error in a change of 0.73 J/m² where at most 0.45 was allowed, and 73% of signs right where 80% were needed", "least_change_taken_as_resolved": "0.8 J/m²"}}, "failed": {"a work of adhesion's change between two substrates": "an error in a change of 0.68 J/m², against a bar of 0.45 and 0.60 for predicting no change"}}, "warnings": ["The film is perfectly ordered, and none of its elements is let gather at a face. Its contact angle is only formal."], "work_of_adhesion_J_per_m2": 0.78, "work_to_part_J_per_m2": 0.78, "work_to_part_before_sides_relax_J_per_m2": 1.1, "work_to_part_by_PET_MAD_J_per_m2": 0.78, "given_back_as_sides_relax_J_per_m2": {"film": 0.06, "ceramic": 0.26}, "contact_angle_degrees": 106, "metal_surface_energy_J_per_m2": 1.09, "ceramic_surface_energy_mean_of_both_faces_J_per_m2": 0.97, "first_layer_above_highest_ceramic_atom_angstrom": 1.74, "first_layer_to_nearest_ceramic_atom": {"Ag–F": {"least_angstrom": 2.83, "mean_angstrom": 3.19, "film_atoms": 4, "film_atoms_near_the_least": 2, "near_means_within_angstrom": 0.35}, "Ag–Y": {"least_angstrom": 3.11, "mean_angstrom": 3.73, "film_atoms": 4, "film_atoms_near_the_least": 1, "near_means_within_angstrom": 0.35}, "Mg–F": {"least_angstrom": 2.01, "mean_angstrom": 2.07, "film_atoms": 4, "film_atoms_near_the_least": 4, "near_means_within_angstrom": 0.35}, "Mg–Y": {"least_angstrom": 3.33, "mean_angstrom": 3.56, "film_atoms": 4, "film_atoms_near_the_least": 2, "near_means_within_angstrom": 0.35}}, "in_the_top_angstrom_of_a_cell_of_the_bare_face": "4 F", "area_angstrom2": 59.5, "film_principal_strains": [0.0182, -0.0439], "angle_as_laid_between_film_shortest_in_plane_bond_and_face_shortest_repeat_degrees": 20.5, "k_mesh": [4, 3, 1], "electron_barrier_with_HSE06_edges_eV": 3.14, "ceramic_HSE06_gap_on_its_mesh_eV": 10.32, "barrier_range_over_the_middle_atoms_eV": 0.6, "barrier_definition": "The bulk's HSE06 conduction edge, lined up on the electrostatic potential at the slab's middle atoms, less the slab's r²SCAN+rVV10 Fermi level. The range is the span of those atoms' line-ups. That span is between single sites of a thin, relaxed slab, and isn't the mean's error. In 173 test designs the innermost atoms alone moved the mean by at most about 0.25 eV.", "bulk_HSE06_and_r2SCAN_edges_seconds_on_16_CPUs": 31, "crystals": ["YF₃ is indexed in Pnma, with a = 6.364 Å, b = 6.838 Å, c = 4.347 Å, as DFT relaxed it. It started from the Crystallography Open Database's entry 4124705, which PET-MAD relaxed first.", "AgMg is indexed in Pm-3m, with a = 3.288 Å, as DFT relaxed it. It started from the Crystallography Open Database's entry 1509456, which PET-MAD relaxed first."], "structure_relaxed_by_PET_MAD": {"cell_angstrom": [[7.707, 0.0, 0.0], [2.452, 7.723, 0.0], [0.0, 0.0, 29.278]], "elements": ["F", "F", "F", "F", "Y", "F", "F", "Y", "Y", "F", "F", "Y", "F", "F", "F", "F", "F", "F", "F", "F", "Y", "F", "F", "Y", "Y", "F", "F", "Y", "F", "F", "F", "F", "F", "F", "F", "F", "Y", "F", "F", "Y", "Y", "F", "F", "Y", "F", "F", "F", "F", "Mg", "Mg", "Mg", "Mg", "Ag", "Ag", "Ag", "Ag", "Mg", "Mg", "Mg", "Mg", "Ag", "Ag", "Ag", "Ag", "Mg", "Mg", "Mg", "Mg", "Ag", "Ag", "Ag", "Ag", "Mg", "Mg", "Mg", "Mg", "Ag", "Ag", "Ag", "Ag"], "positions_angstrom": [[6.72, 6.795, 5.5], [1.054, 1.328, 5.818], [6.737, 3.662, 6.091], [4.523, 5.338, 6.112], [4.762, 7.451, 6.529], [2.615, 3.462, 6.693], [4.141, 1.261, 6.56], [8.161, 7.324, 7.004], [4.776, 3.373, 7.166], [6.476, 1.601, 7.388], [2.681, 6.955, 7.369], [8.327, 2.959, 7.475], [8.568, 5.274, 7.773], [6.22, 6.739, 8.098], [2.011, 1.221, 8.188], [6.459, 3.982, 8.595], [4.11, 4.926, 8.676], [8.524, 7.484, 9.17], [4.42, 2.166, 9.217], [1.962, 3.548, 9.325], [2.243, 5.787, 9.659], [7.787, 1.859, 9.786], [4.093, 7.111, 9.885], [5.788, 5.578, 10.058], [2.278, 1.564, 10.366], [6.423, 7.746, 10.64], [7.994, 5.265, 10.719], [5.825, 1.392, 10.765], [6.084, 3.596, 11.201], [3.721, 4.958, 11.272], [9.693, 7.396, 11.32], [3.99, 2.241, 11.879], [1.67, 3.191, 11.851], [6.11, 5.852, 12.361], [1.886, 0.475, 12.446], [7.191, 1.912, 12.712], [7.571, 4.146, 12.858], [5.366, 0.195, 13.054], [9.416, 5.508, 13.027], [3.36, 3.887, 13.29], [10.024, 7.583, 13.486], [4.005, 6.019, 13.861], [5.554, 3.778, 14.143], [5.86, 7.412, 13.954], [3.537, 1.902, 14.495], [1.386, 3.429, 14.338], [7.347, 5.668, 14.585], [1.367, 0.564, 14.967], [13.295, 9.718, 16.479], [8.125, 11.672, 16.197], [10.742, 13.593, 16.377], [10.818, 7.702, 16.742], [8.258, 8.682, 16.749], [10.631, 10.662, 16.964], [13.291, 12.592, 16.9], [15.917, 14.558, 17.036], [7.011, 7.798, 19.183], [9.502, 9.63, 19.164], [12.06, 11.573, 19.154], [14.589, 13.523, 19.187], [14.691, 10.666, 18.735], [9.461, 12.589, 18.813], [11.976, 14.423, 19.034], [12.114, 8.738, 18.957], [13.376, 9.659, 21.454], [8.208, 11.59, 21.454], [10.748, 13.521, 21.454], [10.836, 7.728, 21.454], [8.252, 8.694, 21.454], [10.792, 10.625, 21.454], [13.332, 12.555, 21.454], [15.872, 14.486, 21.454], [6.983, 7.728, 23.778], [9.522, 9.659, 23.778], [12.062, 11.59, 23.778], [14.602, 13.521, 23.778], [14.646, 10.625, 23.778], [9.478, 12.555, 23.778], [12.018, 14.486, 23.778], [12.106, 8.694, 23.778]]}, "structure_relaxed_by_DFT": {"cell_angstrom": [[7.707, 0.0, 0.0], [2.452, 7.723, 0.0], [0.0, 0.0, 29.278]], "elements": ["F", "F", "F", "F", "Y", "F", "F", "Y", "Y", "F", "F", "Y", "F", "F", "F", "F", "F", "F", "F", "F", "Y", "F", "F", "Y", "Y", "F", "F", "Y", "F", "F", "F", "F", "F", "F", "F", "F", "Y", "F", "F", "Y", "Y", "F", "F", "Y", "F", "F", "F", "F", "Mg", "Mg", "Mg", "Mg", "Ag", "Ag", "Ag", "Ag", "Mg", "Mg", "Mg", "Mg", "Ag", "Ag", "Ag", "Ag", "Mg", "Mg", "Mg", "Mg", "Ag", "Ag", "Ag", "Ag", "Mg", "Mg", "Mg", "Mg", "Ag", "Ag", "Ag", "Ag"], "positions_angstrom": [[6.72, 6.795, 5.5], [1.054, 1.328, 5.818], [6.737, 3.662, 6.091], [4.523, 5.338, 6.112], [4.762, 7.451, 6.529], [2.615, 3.462, 6.693], [4.141, 1.261, 6.56], [8.161, 7.324, 7.004], [4.776, 3.373, 7.166], [6.476, 1.601, 7.388], [2.681, 6.955, 7.369], [8.327, 2.959, 7.475], [8.568, 5.274, 7.773], [6.22, 6.739, 8.098], [2.011, 1.221, 8.188], [6.459, 3.982, 8.595], [4.11, 4.926, 8.676], [8.524, 7.484, 9.17], [4.42, 2.166, 9.217], [1.962, 3.548, 9.325], [2.243, 5.787, 9.659], [7.787, 1.859, 9.786], [4.093, 7.111, 9.885], [5.788, 5.578, 10.058], [2.278, 1.567, 10.393], [6.418, 7.749, 10.592], [7.986, 5.272, 10.648], [5.818, 1.373, 10.804], [6.088, 3.589, 11.156], [3.708, 4.94, 11.226], [9.696, 7.383, 11.297], [3.982, 2.253, 11.851], [1.648, 3.197, 11.815], [6.122, 5.854, 12.303], [1.888, 0.503, 12.403], [7.175, 1.892, 12.665], [7.545, 4.14, 12.847], [5.346, 0.188, 12.98], [9.39, 5.495, 12.974], [3.326, 3.877, 13.32], [10.007, 7.568, 13.495], [4.001, 6.021, 13.723], [5.551, 3.772, 14.06], [5.85, 7.393, 13.951], [3.514, 1.88, 14.455], [1.331, 3.382, 14.269], [7.344, 5.67, 14.536], [1.379, 0.521, 14.916], [13.345, 9.725, 16.485], [8.125, 11.642, 16.178], [10.743, 13.587, 16.367], [10.841, 7.707, 16.719], [8.27, 8.679, 16.729], [10.644, 10.663, 16.938], [13.321, 12.587, 16.825], [15.925, 14.536, 17.006], [7.008, 7.803, 19.153], [9.505, 9.634, 19.136], [12.07, 11.586, 19.116], [14.582, 13.532, 19.155], [14.695, 10.683, 18.808], [9.468, 12.585, 18.843], [11.972, 14.429, 19.009], [12.118, 8.738, 18.968], [13.376, 9.667, 21.412], [8.208, 11.598, 21.412], [10.748, 13.529, 21.412], [10.836, 7.736, 21.412], [8.252, 8.702, 21.412], [10.792, 10.633, 21.412], [13.332, 12.563, 21.412], [15.871, 14.494, 21.412], [6.982, 7.736, 23.737], [9.522, 9.667, 23.737], [12.062, 11.598, 23.737], [14.602, 13.529, 23.737], [14.646, 10.633, 23.737], [9.478, 12.563, 23.737], [12.018, 14.494, 23.737], [12.106, 8.702, 23.737]]}, "run_times": ["search of a film's placings with PET-MAD (80 atoms): 135 s on 16 vCPUs (AMD EPYC).", "r²SCAN+rVV10 relaxation of a slab, 5 runs (32 to 80 atoms): 46 to 216 s each on 16 vCPUs (AMD EPYC, Intel Xeon).", "r²SCAN+rVV10 levels of a slab (80 atoms): 40 s on 16 vCPUs (AMD EPYC)."]}